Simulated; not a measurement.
{"formula": "Pd3Pt4Zn2", "space_group": "C2/m", "property": "relaxed structure and formation energy", "method": {"name": "r²SCAN", "program": "dft", "known_error": "On alloys and other crystals with few anions or none in our tests, it missed measured formation enthalpies by 0.05 eV per atom and volumes by 1.5% on average. Its competing phases and elements may have used any of our builds. Put on one zero, their energies agreed within 0.13 meV per atom in nine of ten, but about one magnetic run in fifty ended in another state."}, "notes": ["A learned potential took the relaxation's first steps, and DFT finished it. No distortion of lower symmetry was looked for, except any that an order of spins or orbitals brings, so the crystal may be unstable against one.", "The values with spin–orbit coupling rest on a further run, with no atom moved. All the others leave it out.", "The hull is built from a list of measured and predicted phases of these elements, in the same method. Most of those were relaxed by a learned potential and then loosely by DFT, which in a few left the potential's cell as it was.", "In our tests the cohesive energies of 22 transition metals missed by 0.4 eV per atom on average, and a compound carries its elements' errors in proportion.", "The states at the Fermi level are averaged over about 0.1 eV.", "A label such as Pd1 counts that element's sites, in the structure's order.", "The formation energy is relative to fcc Pd (ferromagnetic in r²SCAN, unlike the real metal; the moments lower that metal by about 10 meV per Pd atom), fcc Pt and hcp Zn.", "Our list of phases has no other structure of this formula, so none was compared."], "values": {"formation_energy_eV_per_atom": -0.293, "energy_above_hull_meV_per_atom": 49, "cohesive_energy_eV_per_atom": 4.51, "band_gap_eV": 0.0, "states_at_fermi_level_per_eV_per_atom": 0.79, "unenhanced_sommerfeld_coefficient_mJ_per_K2_per_mol_of_atoms": 1.86, "density_g_per_cm3": 15.38, "volume_Å3_per_atom": 14.76, "magnetic_order": "none", "formation_energy_with_spin_orbit_eV_per_atom": -0.287, "band_gap_with_spin_orbit_eV": 0.0, "states_at_fermi_level_with_spin_orbit_per_eV_per_atom": 0.78, "dimensions_of_bonding": 3, "is_polar": false, "nearest_neighbours_Å": {"Pd–Zn": 2.61, "Pt–Zn": 2.66, "Pt–Pt": 2.68}, "neighbours": {"Pd1": "4 Zn at 2.67 Å, 6 Pt (2 at 2.73 and 4 at 2.74 Å) and 2 Pd at 2.77 Å [cuboctahedron]", "Pd2": "3 Zn (1 at 2.61 and 2 at 2.62 Å), 7 Pt at 2.76 to 2.96 Å and 2 Pd at 2.77 Å [anticuboctahedron]", "Pt1": "2 Zn at 2.66 Å, 4 Pd (1 at 2.73, 2 at 2.78 and 1 at 2.89 Å) and 6 Pt (2 at 2.76, 2 at 2.77 and 2 at 2.81 Å) [anticuboctahedron]", "Pt2": "5 Pt (1 at 2.68, 2 at 2.76 and 2 at 2.77 Å), 1 Zn at 2.71 Å and 6 Pd (2 at 2.74, 2 at 2.76 and 2 at 2.96 Å) [anticuboctahedron]", "Zn": "5 Pd (1 at 2.61, 2 at 2.62 and 2 at 2.67 Å), 3 Pt (2 at 2.66 and 1 at 2.71 Å) and 4 Zn (2 at 2.77 and 2 at 2.96 Å) [cuboctahedron]"}, "lowest_mixture_of_other_formulas": [{"formula": "PdPt9Zn2", "space_group": "P4/mmm", "share_of_atoms": 0.444, "formation_energy_eV_per_atom": -0.273, "structure_is_from": "Alexandria"}, {"formula": "Pd2Zn", "space_group": "Pnma", "share_of_atoms": 0.333, "formation_energy_eV_per_atom": -0.48, "structure_is_from": "the Materials Project"}, {"formula": "Pd2Pt3Zn", "space_group": "Fddd", "share_of_atoms": 0.222, "formation_energy_eV_per_atom": -0.274, "structure_is_by_analogy": true}], "energy_above_that_mixture_meV_per_atom": 49}, "structure": {"cell": {"a": 14.357, "b": 2.769, "c": 7.356, "beta": 114.65}, "sites": [["Pd", "2a", 0, 0, 0], ["Pd", "4i", 0.1572, 0, 0.7014], ["Pt", "4i", 0.182, 0, 0.3307], ["Pt", "4i", 0.4839, 0, 0.6668], ["Zn", "4i", 0.34, 0, 0.9941]], "relaxed_in": "r²SCAN", "before_relaxation": {"source": "a calculated one from the Alexandria database", "space_group": "C2/m", "cell": {"a": 14.488, "b": 2.79, "c": 7.435, "beta": 114.61}, "sites": [["Pd", "2a", 0, 0, 0], ["Pd", "4i", 0.1561, 0, 0.6988], ["Pt", "4i", 0.1826, 0, 0.3312], ["Pt", "4i", 0.4827, 0, 0.6657], ["Zn", "4i", 0.3397, 0, 0.9944]]}}, "notes_on_the_results": {"notes": ["No lower state came from starting with parallel or opposed spins."]}, "run_times": {"relaxation_and_ground_state": ["The learned potential PET-MAD, first guess at the structure, which DFT may not use (9 atoms): 13 s on 4 vCPUs (AMD EPYC).", "r²SCAN single point, 3 runs (9 atoms): from 8 s (300 k-points, light settings) to 15 s (81 k-points, spin-polarised) on 4 vCPUs (AMD EPYC), summing to 34 s.", "r²SCAN single point, 9 runs: from 11 s (9 atoms, 300 k-points, spin-polarised, light settings) to 45 s (18 atoms, 192 k-points, spin-polarised, light settings) on 16 vCPUs (AMD EPYC), summing to 2.6 min.", "r²SCAN relaxation, 2 runs (9 atoms): 12 s (320 k-points, 6 steps) and 22 s (756 k-points, 4 steps) on 16 vCPUs (AMD EPYC).", "r²SCAN single point with band energies (9 atoms, 405 k-points, bands at 434 k-points): 20 s on 16 vCPUs (AMD EPYC).", "r²SCAN single point with density of states (9 atoms, 180 k-points, 1,440-point k-mesh for the density of states): 13 s on 16 vCPUs (AMD EPYC).", "r²SCAN+SOC single point with density of states (9 atoms, 180 k-points, 1,440-point k-mesh for the density of states): 60 s on 16 vCPUs (AMD EPYC).", "Together these used 79 vCPU-minutes."]}}